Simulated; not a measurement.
{"formula": "SrLaAg10", "space_group": "Pmmm", "property": "electric field gradients and quadrupole couplings", "method": {"name": "r²SCAN", "program": "dft", "known_error": "In our tests on 74 crystals, 83 quadrupole couplings of various elements lay typically 10% from the measured ones, and within 25% four times in five, though small ones can be far off."}, "notes": ["The gradients are for atoms at rest. Vzz is the tensor's principal value of largest size. A coupling is the size of eQVzz/h, for the isotope's tabulated quadrupole moment Q (Stone, IAEA, INDC(NDS)-0833, 2021). A site's number counts its element's sites in the structure's order."], "caution": "Some of these results are doubtful; see the notes after them.", "structure": {"cell": {"a": 4.628, "b": 5.669, "c": 9.796}, "sites": [["Sr", "1a", 0, 0, 0], ["La", "1g", 0, 0.5, 0.5], ["Ag", "1d", 0.5, 0, 0.5], ["Ag", "1f", 0.5, 0.5, 0], ["Ag", "2q", 0, 0, 0.3352], ["Ag", "2r", 0, 0.5, 0.1684], ["Ag", "4v", 0.5, 0.2528, 0.2535]], "relaxed_in": "r²SCAN", "starting_structure": "a calculated one from the Alexandria database"}, "values": {"sites": {"Sr": {"Vzz_1e21_V_per_m2": 5.1, "asymmetry": 0.13, "isotope": "87Sr", "quadrupole_coupling_size_MHz": 37.6, "highest_NQR_line_MHz": 6.26}, "La": {"Vzz_1e21_V_per_m2": 8.2, "asymmetry": 0.12, "Vzz_axis": "along a", "isotope": "139La", "quadrupole_coupling_size_MHz": 40.8, "highest_NQR_line_MHz": 8.74}, "Ag1": {"Vzz_1e21_V_per_m2": 8.54, "asymmetry": 0.47}, "Ag2": {"Vzz_1e21_V_per_m2": 8.07, "asymmetry": 0.6}, "Ag3": {"Vzz_1e21_V_per_m2": -7.11, "asymmetry": 0.11}, "Ag4": {"Vzz_1e21_V_per_m2": -7.5, "asymmetry": 0.28}, "Ag5": {"Vzz_1e21_V_per_m2": 8.57, "asymmetry": 0.49}}}, "ground_state": {"method": "r²SCAN", "program": "dft", "energy_above_hull_meV_per_atom": 20, "magnetic_order": "none"}, "notes_on_the_results": {"notes": ["At Sr, Ag1, Ag2, Ag3, Ag4 and Ag5, a coarser mesh of k-points may change the gradient by up to a quarter, or by 0.04 × 10²¹ V/m² where it is small."]}, "run_times": {"this_property": ["r²SCAN single point with electric field gradients (12 atoms, 770 k-points): 19 s on 16 vCPUs (AMD EPYC).", "r²SCAN single point with electric field gradients (12 atoms, 336 k-points): 62 s on 4 vCPUs (Intel Xeon).", "Together these used 9.2 vCPU-minutes."]}}